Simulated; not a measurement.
{"formula": "MnNi4Ga3", "space_group": "R-3m", "property": "surface energy and work function", "of": {"face": "(1 0 -1 1)", "terminations": ["half a plane of Ni, with Mn at 0.44 Å beneath it as cut", "half a plane of Ni, with Ga at 0.44 Å, Ni at 0.87 Å, Ga at 1.29 Å, Ni at 1.72 Å and Ga at 2.15 Å beneath it as cut"]}, "method": {"name": "r²SCAN on a slab", "program": "dft", "known_error": "In our r²SCAN tests on four faces of Fe and Ni, work functions were 0.25 to 1.0 eV too low, and Fe's mean surface energy matched measurement; other magnets' are untested."}, "notes": ["The slab was started in the crystal's magnetic order, and no other was tried at the face.", "The surface stress is rough: in our test on one face of a metal, it went from 0.8 to 1.9 N/m with the mesh and the thickness.", "The moments are sizes, for each element's outermost atoms, however deep those lie. Each is within a sphere whose radius is about 0.4 of its atom's shortest bond, so a change in that bond at the face changes the value by that alone.", "The cut leaves half of one plane on each side, and a face that ends in a whole plane can have very different values.", "The cut breaks 30.8 Ni–Ga (2.46 to 2.54 Å), 14.5 Ni–Ni (2.82 to 2.88 Å), 12.7 Mn–Ni (2.51 to 2.56 Å), 10.9 Mn–Ga (2.84 Å) and 7.2 Ga–Ga (2.93 Å) bonds per nm², for the two new faces together.", "The slab's two sides differ, so its energy and stress are their means, and any pair of numbers is in the order of the terminations.", "The slab is bare and stoichiometric. A learned potential (PET-OMat) chose its cut and starting positions, from which r²SCAN relaxed it, with its middle held. A reconstruction may have been missed, and no other thickness was tried.", "The remaining notes are on the crystal's structure and ground state.", "r²SCAN can give a metal moments that are too large, or that the real one lacks, and can choose the wrong order."], "values": {"mean_surface_energy_J_per_m2": 1.85, "work_function_eV": [4.03, 4.49], "mean_tensile_surface_stress_averaged_over_directions_N_per_m": 2.1, "outer_atoms_move_out_from_slab_middle_A": [{"Ni": -0.35}, {"Ni": -0.35}], "moment_within_spheres_of_topmost_atoms_μB": [{"Mn": 4.07, "Ni": 0.43}, {"Mn": 3.61, "Ni": 0.17}], "their_moment_within_spheres_in_the_crystal_μB": [{"Mn": 3.7, "Ni": 0.07}, {"Mn": 3.7, "Ni": 0.07}]}, "structure": {"cell": {"a": 4.072, "c": 20.029}, "sites": [["Mn", "3a", 0, 0, 0], ["Ni", "6c", 0, 0, 0.1276], ["Ni", "6c", 0, 0, 0.3776], ["Ga", "3b", 0, 0, 0.5], ["Ga", "6c", 0, 0, 0.2536]], "relaxed_in": "r²SCAN", "starting_structure": "a calculated one from the Alexandria database", "slab": {"atoms": 48, "thickness_A": 10.4, "surface_cell": {"a": 7.08, "b": 8.14, "gamma": 73.3}}}, "ground_state": {"method": "r²SCAN", "program": "dft", "energy_above_hull_meV_per_atom": 26, "magnetic_order": "ferromagnetic"}, "notes_on_the_results": {"notes": ["Another cut of this face gives 1.88 J/m², as the mean of its two sides.", "Another cut of this face gives 1.86 J/m², as the mean of its two sides.", "Another cut of this face gives 1.92 J/m²."]}, "run_times": {"this_property": ["The learned potential PET-OMat, first guess at the structure, which DFT may not use (8 atoms): 9 s on 4 vCPUs (AMD EPYC).", "The learned potential PET-OMat, screening and relaxations of candidate slabs, 3 runs (at most 96 atoms): from 33 s (1 face) to 3.6 min (15 faces) on 16 vCPUs, summing to 4.7 min.", "r²SCAN relaxation in a fixed cell, 8 runs (spin-polarised, cell with vacuum): from 26 s (16 atoms, 81 k-points, 4 steps) to 7.5 min (48 atoms, 30 k-points, 5 steps) on 16 vCPUs, summing to 29 min.", "r²SCAN single point (48 atoms, 70 k-points, spin-polarised, cell with vacuum): 8 s on one H100 GPU.", "r²SCAN single point, 12 runs (spin-polarised): from 40 s (16 atoms, 196 k-points, cell with vacuum) to 21 min (48 atoms, 56 k-points, cell with vacuum) on 16 vCPUs, summing to 57 min.", "Together these used 24 vCPU-hours and 8 s of an H100.", "These runs were for 8 cuts of its faces together."]}}